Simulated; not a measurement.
{"what": "The passage of one Bi atom through monolayer 1H-NbS₂ with one S vacancy in the upper face.", "series": ["Metals through monolayer 1H-NbS₂ with one S vacancy in the upper face (the metal changes)", "Bi through openings in monolayer 1H-NbS₂ (the opening changes)", "Bi through sheets with one chalcogen vacancy in the upper face (the sheet changes)"], "method": "Plane-wave PAW DFT in our DFT code, with a smooth cutoff about 330 eV, Gaussian smearing of 0.1 eV, a dipole correction and a search for lower electronic states at each minimum and top. Structures, and every value that names no other method, are from rev-vdW-DF2 on a shifted 2×2 k-mesh, at its own lattice constant. The values of r²SCAN+rVV10, RPBE are single points at those structures, and not their own minima or saddles. RPBE has no dispersion. In our tests r²SCAN+rVV10 made cells of this sheet magnetic with no guest, which is probably false and makes that method's values noisy. Each value under energies includes the change that rev-vdW-DF2 gave on a shifted 4×4 k-mesh. The periodic cell is neutral, with one guest, and the sheet free-standing, with no substrate, metal film or field. Energies are static, with no zero-point or thermal terms, and with collinear spin and no spin–orbit coupling.", "search": "The learned potential PET-MAD-S 1.6 proposed the structures: it dropped the atom on up to ten spots of each face (or of one, where they're alike) and put it at 16 random places in the sheet, all within 2.5 Å of the defect's middle, and relaxed 14 ways through, of which 3 had their minima relaxed in DFT. The minima and tops given here were then relaxed in rev-vdW-DF2, with every atom free and the cell fixed, the tops by a climbing elastic band. The atom was also dropped into the widest channel in rev-vdW-DF2 itself. The path is the lowest over all those hops, which may be joined through copies by symmetry. Hops that looked far lower than the highest weren't climbed. No path was tried on which the atom stays behind in place of one of the sheet's, so a lower route may exist.", "lab_check": "The barriers are unchecked, as we found no measured one for a metal's passage through a known opening. Against related measurements, mostly on supported sheets or bulk crystals, r²SCAN+rVV10 missed two of our marks. Taking a top under the free atom's energy plus 0.3 eV as passable, it gave 4 of 5 reported outcomes (3 of them inferred with DFT's help), but not the only one that was blocked, Au at bilayer silica. For K on graphene it gave a binding 46% (0.46 eV) stronger, and a height just over 7% lower, than those on graphite, against marks of 25% and 7%. It met our marks on 6 bond lengths in graphene's holes (1.2% off on average; 4 are EXAFS fits of N-doped carbon powders) and on adatoms' sites and magnetism (5 of 6 right, but not Co's site).", "known_errors": "The search can miss a lower path or minimum. A second one, with other random starts and twice the effort, moved 5 of 58 random cases' barriers by over 0.1 eV: one down by 0.4 eV (53%), and four up by 8 to 14%. Another learned potential led DFT to a barrier over 0.1 eV lower in 2 of 27 (by 4 to 5%), and to such a deeper minimum in 1 of 28 (by 7% of its binding). Cells about twice as large moved 10 barriers by 0.05 eV on average (1.5% of their mean, but 45% of the smallest), and their binding energies by up to 7%, though the cases that depend most on the k-mesh weren't among them. In 4 cases VASP, on the same structures, differed by up to 0.02 eV in the barrier (at most 8%) and up to 0.13 eV in the binding energy (29% of that one).", "definitions": "A minimum counts if the guest has pulled none of the sheet's atoms from its place and lies within 3.3 Å of the defect's axis, or else only where no other was found. A landing is the lowest such one that an atom dropped from that side relaxed into, which can lie within the sheet, or at which the proposed paths stopped at over 2.1 Å from the middle on that side, if the way from there has the same top. A barrier is the path's top over that landing, so it leaves out the energy to get away again afterwards. The binding energy is the free atom's and the empty sheet's, less that of the deepest minimum that counts, which needn't lie on the path. A height is over the sheet's middle plane, as that lies about the atom. The solid metal is rhombohedral Bi.", "empty_sheet": {"cell": "Nb16S31", "unstrained_lattice_constant_A": 3.332, "faces_are_alike": false, "widest_straight_channel_radius_to_the_nuclei_A": 1.91, "cell_moment_muB": {"rev-vdW-DF2": 0.0, "r²SCAN+rVV10": 0.02, "RPBE": 0.0}, "work_function_of_the_upper_face_eV": 6.08, "about": "This is the lowest form that was found from starts near the plain cut. One whose atoms have hopped to other sites could be lower.", "largest_move_as_the_opening_relaxed_A": 0.56}, "free_atom_moment_muB": {"rev-vdW-DF2": 3.0, "r²SCAN+rVV10": 3.0, "RPBE": 3.0}, "outcome": "On the way from below the atom meets a trap, out of which it has to climb about 4.8 eV in rev-vdW-DF2, more than the barrier from that side.", "energies": {"barrier_from_above_eV": {"rev-vdW-DF2": 4.78, "r²SCAN+rVV10": 4.99, "RPBE": 4.54}, "barrier_from_below_eV": {"rev-vdW-DF2": 3.95, "r²SCAN+rVV10": 4.2, "RPBE": 3.8}, "binding_energy_eV": {"rev-vdW-DF2": 2.96, "r²SCAN+rVV10": 2.55, "RPBE": 2.07}, "top_over_the_free_atom_eV": {"rev-vdW-DF2": 1.81, "r²SCAN+rVV10": 2.43, "RPBE": 2.46}, "deepest_minimum_over_the_solid_metal_eV": {"rev-vdW-DF2": -0.18}, "top_over_the_solid_metal_eV": {"rev-vdW-DF2": 4.6}, "deepest_minimum_over_an_adatom_on_the_perfect_sheet_eV": {"rev-vdW-DF2": -0.12, "r²SCAN+rVV10": -0.47, "RPBE": -0.17}, "top_over_an_adatom_on_the_perfect_sheet_eV": {"rev-vdW-DF2": 4.66, "r²SCAN+rVV10": 4.52, "RPBE": 4.37}}, "agreement": {"barrier_from_above": "The 3 functionals span 0.45 eV (9% of rev-vdW-DF2's value), and agree on the sign.", "binding_energy": "The 3 functionals span 0.89 eV (30% of rev-vdW-DF2's value), and agree on the sign.", "top_over_the_free_atom": "The 3 functionals span 0.65 eV (36% of rev-vdW-DF2's value), and agree on the sign."}, "rates": {"about": "log₁₀ of the passages a second of an atom at the upper landing, by Arrhenius's law with an assumed, and not calculated, attempt frequency of 10¹³ per second. It leaves out getting away on the far side, and the atom's leaving by easier ways.", "at_100_C": {"rev-vdW-DF2": -51.6, "r²SCAN+rVV10": -54.4, "RPBE": -48.3, "spread_in_decades": 6.1}, "at_400_C": {"rev-vdW-DF2": -22.8, "r²SCAN+rVV10": -24.4, "RPBE": -21.0, "spread_in_decades": 3.4}}, "landing_from_above": {"height_A": 2.44, "nearest_neighbours_A": {"S": [2.86, 2.86], "Nb": [3.02, 3.03]}, "guest_hirshfeld_moment_muB": 0.0, "guest_bader_charge_e": 0.5, "largest_move_of_a_sheet_atom_A": 0.64, "cell_moment_muB": {"rev-vdW-DF2": 0.0, "r²SCAN+rVV10": 1.73, "RPBE": 0.0}, "work_function_of_the_upper_face_eV": 5.77}, "landing_from_below": {"height_A": -3.14, "nearest_neighbours_A": {"S": [2.63, 2.63, 2.68], "Nb": [3.1]}, "guest_hirshfeld_moment_muB": 0.0, "guest_bader_charge_e": 0.92, "largest_move_of_a_sheet_atom_A": 0.27, "cell_moment_muB": {"rev-vdW-DF2": 0.0, "r²SCAN+rVV10": 1.38, "RPBE": 0.67}, "work_function_of_the_upper_face_eV": 6.05}, "top_of_the_path": {"height_A": -1.74, "nearest_neighbours_A": {"S": [2.5, 2.59], "Nb": [3.28]}, "guest_hirshfeld_moment_muB": 0.0, "guest_bader_charge_e": 0.72, "sheet_bonds_opened": ["Nb–S from 2.38 to 6.08 Å", "Nb–S from 2.42 to 4.73 Å", "Nb–S from 2.50 to 4.58 Å"], "sheet_bonds_made": ["Nb–S from 3.96 to 2.40 Å"], "largest_move_of_a_sheet_atom_A": 2.33, "cell_moment_muB": {"rev-vdW-DF2": 0.0, "r²SCAN+rVV10": 1.29, "RPBE": 0.0}, "work_function_of_the_upper_face_eV": 5.74, "energy_of_bending_the_sheet_alone_eV": 5.58}, "path": {"about": "From above to below, in rev-vdW-DF2, without the finer mesh. Energies count from the landing from above, and the images' include the smearing's entropy.", "steps": [{"minimum_eV": 0.0, "height_A": 2.44, "nearest_neighbours_A": {"S": [2.86, 2.86], "Nb": [3.02, 3.03]}}, {"hop": "climbed", "top_eV": 4.82, "images_height_A": [2.44, 1.55, 1.18, -0.01, -1.74, -3.22, -2.48, -2.71, -3.14], "images_eV": [0.02, 1.58, 2.92, 3.71, 4.83, 3.04, 1.87, 0.22, 0.86], "images_cell_moment_muB": [0, 0, 0, 0, 0, 0, 0, 0, 0], "its_dips_relaxed": [{"minimum_eV": 0.0, "height_A": -2.41, "nearest_neighbours_A": {"S": [2.85, 2.86], "Nb": [3.02, 3.03]}}]}, {"minimum_eV": 0.87, "height_A": -3.14, "nearest_neighbours_A": {"S": [2.63, 2.63, 2.68], "Nb": [3.1]}}], "crosses_this_far_from_the_axis_A": 1.1, "higher_paths_tops_eV": [4.87, 5.03]}, "structures": {"about": "Cartesian positions in Å, from rev-vdW-DF2, of the guest and of 24 of the sheet's atoms about its way.", "cell": [[13.329, 0.0, 0.0], [-6.664, 11.543, 0.0], [0.0, 0.0, 17.0]], "empty": ["Nb -1.89 1.09 -0.05", "S 0.00 0.00 -1.00", "Nb -3.37 3.80 0.00", "S -1.65 2.89 1.57", "S -1.70 2.93 -1.62", "Nb 0.01 -2.19 -0.06", "S 1.67 -2.87 1.56", "S 1.69 -2.93 -1.63", "Nb 1.90 1.09 -0.06", "S 3.32 -0.01 1.56", "S 3.38 0.00 -1.63", "Nb 0.00 3.83 -0.02", "S 1.65 2.88 1.57", "S 1.69 2.93 -1.63", "Nb 3.33 -1.92 -0.03", "Nb -4.98 1.02 0.00", "S -3.33 -0.01 1.57", "S -3.38 0.00 -1.62", "S -5.02 2.90 1.59", "S -5.03 2.90 -1.58", "Nb -1.61 -4.82 0.00", "Nb -3.31 -1.92 -0.02", "S -1.67 -2.87 1.57", "S -1.69 -2.93 -1.63"], "landing_from_above": ["Bi -0.52 -0.30 2.33", "Nb -1.67 0.94 -0.17", "S 0.03 0.03 -1.64", "Nb -3.30 3.79 0.03", "S -1.60 2.79 1.54", "S -1.68 2.92 -1.62", "Nb -0.03 -1.91 -0.18", "S 1.61 -2.78 1.52", "S 1.68 -2.91 -1.62", "Nb 1.71 1.00 -0.12", "S 3.23 0.00 1.55", "S 3.36 0.01 -1.62", "Nb 0.01 3.82 -0.03", "S 1.61 2.80 1.56", "S 1.69 2.91 -1.62", "Nb 3.31 -1.90 -0.04", "Nb -4.94 0.96 0.04", "S -3.27 -0.04 1.58", "S -3.37 0.01 -1.63", "S -4.99 2.88 1.61", "S -5.02 2.90 -1.51", "Nb -1.65 -4.78 0.04", "Nb -3.31 -1.91 -0.05", "S -1.67 -2.80 1.57", "S -1.68 -2.93 -1.62"], "landing_from_below": ["Bi -1.55 0.90 -3.13", "Nb -1.80 1.04 -0.05", "S 0.10 -0.06 -1.25", "Nb -3.37 3.83 -0.02", "S -1.67 2.85 1.53", "S -1.67 3.04 -1.62", "Nb -0.01 -2.12 -0.01", "S 1.66 -2.88 1.59", "S 1.68 -2.91 -1.60", "Nb 1.83 1.07 -0.01", "S 3.32 0.00 1.59", "S 3.36 0.00 -1.60", "Nb 0.04 3.83 -0.02", "S 1.65 2.87 1.60", "S 1.70 2.91 -1.62", "Nb 3.30 -1.91 0.00", "Nb -5.00 1.00 -0.02", "S -3.30 0.02 1.53", "S -3.47 -0.08 -1.63", "S -5.00 2.89 1.56", "S -5.03 2.91 -1.59", "Nb -1.63 -4.81 0.01", "Nb -3.30 -1.95 -0.03", "S -1.66 -2.86 1.60", "S -1.66 -2.93 -1.62"], "top_of_the_path": ["Bi -1.38 0.63 -1.86", "Nb -2.72 2.46 1.65", "S 0.83 -0.46 -2.32", "Nb -3.82 4.06 -0.52", "S -0.95 3.10 2.92", "S -1.74 2.95 -0.43", "Nb 0.14 -1.90 -0.43", "S 1.58 -2.81 1.37", "S 1.77 -3.11 -1.76", "Nb 1.79 0.72 -0.13", "S 3.35 -0.12 1.48", "S 3.49 -0.05 -1.65", "Nb 0.16 3.90 0.69", "S 1.83 2.51 1.70", "S 1.40 2.83 -1.33", "Nb 3.38 -2.04 -0.14", "Nb -5.08 0.91 -0.19", "S -3.10 0.20 1.25", "S -3.80 -0.25 -2.07", "S -5.06 2.93 1.41", "S -5.27 2.79 -1.86", "Nb -1.71 -4.83 -0.09", "Nb -3.30 -1.89 -0.26", "S -1.55 -2.70 1.24", "S -1.68 -2.99 -1.82"]}, "run_times": ["relaxation with rev-vdW-DF2 in our DFT code (3 atoms): 11 s on 8 vCPUs (AMD EPYC).", "starting structures, relaxed by the learned potential PET-MAD-S 1.6 (47 atoms): 49 s on 4 vCPUs (AMD EPYC).", "rev-vdW-DF2 relaxations in our DFT code, with searches for lower electronic states, 21 runs (47 to 48 atoms): 53 to 412 s each on 16 vCPUs (AMD EPYC, AMD EPYC 9755, Intel Xeon).", "a search for resting places and paths, by the learned potential PET-MAD-S 1.6 (48 atoms): 422 s on 8 vCPUs (AMD EPYC).", "rev-vdW-DF2 climbing elastic band in our DFT code, with a search for lower electronic states at its top, 3 runs (48 atoms): 554 to 1,027 s each on 16 vCPUs (AMD EPYC, Intel Xeon).", "single points in our DFT code, with searches for lower electronic states, by rev-vdW-DF2, r²SCAN+rVV10, RPBE, 5 runs (1 to 48 atoms): 38 to 2,910 s each on 16 vCPUs (AMD EPYC, Intel Xeon).", "single points in our DFT code, with searches for lower electronic states, by rev-vdW-DF2 (47 atoms): 169 s on 16 vCPUs (Intel Xeon).", "rev-vdW-DF2 relaxation of the solid metal in our DFT code (2 atoms): 13 s on 8 vCPUs (Intel Xeon)."]}